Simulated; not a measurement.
{"formula": "Sr6ScAl(BO3)6", "space_group": "R-3", "property": "point defect", "of": {"defect": "Li on Sr's site"}, "method": {"name": "HSE06 supercell at one k-point, with the atoms held where r²SCAN left them after a search in PBEsol, and corrected for its size", "program": "VASP 6.6.1, with our DFT code for the band gap and the permittivities, and pydefect 0.10.1 for the correction", "known_error": "Only two deep acceptors' levels were checked, which were 0.06 and 0.13 eV deeper than measured; it binds localised holes less deeply than our study in r²SCAN, by up to 2 eV in the widest gaps."}, "notes": ["Charges from +3 to −1 were calculated, in a supercell of 128 atoms whose images lie 12.0 Å apart. There, at one mean-value k-point, away from Γ, VASP relaxed 17 defect structures with PBEsol, and then, with r²SCAN, the best at each charge that the defect held. A relaxation stops, often at its first step in the second functional, once it is predicted to gain under 4 meV more in the first or 8 meV in the second, and that gain is counted. One that runs out of steps may have up to 50 meV left. The size correction (after Kumagai and Oba) uses a static permittivity of 9.9 to 10.5 by axis.", "The remaining notes are on the crystal's structure and ground state.", "The gap in r²SCAN is typically 20 to 30% too narrow, by our tests."], "caution": "Some of these results are doubtful; see the notes after them.", "structure": {"cell": {"a": 12.04, "c": 9.002}, "sites": [["Sr", "18f", 0.0401, 0.4727, 0.305], ["Sc", "3a", 0, 0, 0], ["Al", "3b", 0, 0, 0.5], ["B", "18f", 0.056, 0.1864, 0.2388], ["O", "18f", 0.0108, 0.2643, 0.1914], ["O", "18f", 0.0279, 0.8754, 0.1428], ["O", "18f", 0.0439, 0.1501, 0.3862]], "relaxed_in": "r²SCAN", "starting_structure": "a calculated one from the Materials Cloud three-dimensional crystals database, as copied in the data set Massive Atomic Diversity"}, "values": {"stable_charges": null, "transition_levels": null}, "ground_state": {"method": "r²SCAN", "program": "our DFT code", "energy_above_hull_meV_per_atom": 0, "magnetic_order": "none"}, "notes_on_the_results": {"notes": ["VASP then ran HSE06 on three of the defect's structures and on the perfect cell, with the atoms held. Those are the states that were stable in r²SCAN or might become so, and the hybrid hasn't tested any other charge. The valence-band top is the perfect cell's highest level, moved by r²SCAN's step from its k-point to the true top, and the gap of 6.9 eV is HSE06's by our DFT code.", "Its levels in HSE06 aren't settled, since not every run finished soundly.", "Counting from the valence-band top, the study from r²SCAN's energies, in the same gap, has (0/−1) at 1.61 eV. That study's energy at a charge of 0 isn't plain r²SCAN's, whose self-interaction tends to spread a carrier. The trapped hole's energy is taken from its orbital, as calculated in the same structure without that carrier.", "These further numbers aren't settled. By HSE06's own states, at 0 and −1, (0/−1) lies 0.85 eV above the valence-band top."]}, "run_times": {"this_property": ["Our DFT code, r²SCAN single point (32 atoms, 3×3×3 k-mesh): 7 s on 4 vCPUs (Intel Xeon 6975P-C).", "Our DFT code, HSE06 single point with band energies (32 atoms, 3×3×3 k-mesh, bands at 4 k-points): 2.0 min on 16 vCPUs (AMD EPYC).", "Our DFT code, r²SCAN single point with band energies (32 atoms, 4×4×4 k-mesh, bands at 4 k-points): 4 s on 16 vCPUs (AMD EPYC).", "Our DFT code, r²SCAN DFPT Γ-point phonons, permittivity and Born charges with their ground state (32 atoms, 3×3×3 k-mesh, further k-points of its own for the field's response): 55 s on 16 vCPUs (AMD EPYC).", "pydefect, finite-size charge corrections, 30 runs: 2 to 5 s each on 4 vCPUs, summing to 84 s.", "Its runs, timed or not, include those on the perfect crystal, and the semilocal search for the defect's structures."]}}